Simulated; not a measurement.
{"formula": "Ca2Cu3Ge", "space_group": "P6_3/mmc", "property": "optical response and colour of a metal", "method": {"name": "r²SCAN", "program": "dft", "known_error": "In our tests on 21 metals, its reflectance near 633 nm missed the measured one by 4 percentage points in the median, but by 19 to 28 in copper, TiN and AuAl₂, and in an earlier test by 38 in VN."}, "notes": ["The spectrum is that of independent particles, without local fields or spin–orbit coupling. The free electrons' damping isn't calculated, but taken as 0.1 eV. The transitions between bands are smeared by 0.1 eV, and their lifetimes, which would smooth peaks and dips, are left out.", "A reflectance is a flat surface's at normal incidence, and the colour is that of its mirror reflection in daylight. They and ε are means over polarisations. The film is free-standing and has that mean ε, and the sunlight is AM1.5G. The sphere is far smaller than the wavelength, and a value for a range is a mean over photon energy. The dip is the lowest clear local minimum from 390 to 750 nm, and its place is only rough.", "r²SCAN puts the filled d bands of Cu too high, so any transitions from them begin too low, in a true metal by some tenths of an eV.", "The lowest plasmon is taken as the first energy at which ε₁ rises through zero with an ε₂ under 2, or under 5 if that zero is sharp. The strongest peak of energy loss can lie far higher. Over 8 eV ε₁ often grazes zero, so the plasmon can be many eV wide, and another zero could have counted. Its energy hasn't been tested against measurement."], "values": {"unscreened_plasma_energy_of_free_electrons_eV": 3.5, "polarisation_of_plasmon_and_onset": "none, as they are those of the mean ε", "lowest_plasmon_eV": 12.53, "interband_onset_eV": null, "reflectance_percent": {"450 nm": 54, "550 nm": 49, "633 nm": 52, "650 nm": 54}, "permittivity_at_633_nm": {"ε1": -2.6, "ε2": 15}, "dip_in_reflectance": {"wavelength_nm": 580, "reflectance_percent": 47}, "interband_ε2": {"0.5 eV": 33, "0.75 eV": 30, "1 eV": 53, "1.25 eV": 25, "1.5 eV": 26, "2 eV": 14, "3 eV": 11, "5 eV": 5.1}, "plasmonic_quality_−ε1/ε2_at_633_nm": 0.18, "colour_CIELAB": {"L*": 76, "a*": 0, "b*": -5, "C*": 5}, "sunlight_absorbed_by_an_opaque_piece_percent": 42, "daylight_through_a_10_nm_film_percent": 27, "width_of_hyperbolic_range_eV": 0.0, "absorption_of_a_small_sphere_in_water_um2_per_um3": {"400 to 700 nm": 19, "700 to 1350 nm": 5.5}, "mean_interband_ε2_from_800_to_2500_nm": 33}, "structure": {"cell": {"a": 5.337, "c": 8.47}, "sites": [["Ca", "4f", "1/3", "2/3", 0.0562], ["Cu", "6h", 0.8331, 0.6662, 0.25], ["Ge", "2a", 0, 0, 0]], "relaxed_in": "r²SCAN", "starting_structure": "a guess, made by putting other elements into another crystal's structure, and relaxing or resizing it with learned potentials"}, "ground_state": {"method": "r²SCAN", "program": "dft", "energy_above_hull_meV_per_atom": 89, "magnetic_order": "none"}, "notes_on_the_results": {"notes": ["The free electrons' plasma energy is 3.50 eV (3.5 across c and 3.6 along c). The mean ε₁ first rises through zero at 0.64 eV, but with an ε₂ of 35 that is too damped to count as a plasmon. The lowest zero that is sharp, or has little loss, is the plasmon at 12.53 eV.", "Up to 8 eV, the mean ε₂ of the transitions between bands has local peaks of 53 at 1.0 eV and 19 at 2.4 eV. It is already over 1 at 0.3 eV, the lowest energy that is looked at, so no onset is given. A clear window, in which it stays under 1 just above the plasmon, is looked for only where the plasmon lies under 5 eV.", "The absorption of a small sphere of it in water has no strong, clear peak between 0.5 and 5 eV, but rises to 88 μm² per μm³ by 5 eV. The sphere's plasmon needs ε₁ near −3.5 and a small ε₂.", "From 4.12 eV to 4.52 eV, ε₁ is negative for one polarisation and positive for another, and that is the widest of several such stretches. But to count as hyperbolic it has to be larger in size than ε₂ in both, and no such range is 0.05 eV wide. Within that stretch it comes nearest at 4.36 eV, where ε is 0.64 + 6.8i across c and −2.9 + 4.2i along c."]}, "run_times": {"this_property": ["r²SCAN single point with independent-particle optics (12 atoms, 320 k-points, 174 bands, k·p interpolation between the k-points): 96 s on 4 vCPUs (AMD EPYC)."]}}